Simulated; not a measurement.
{"material": "Mg(0001) on TiB(210) (FeB structure)", "family": "metal films on borides", "design": {"metal": "Mg(0001)", "substrate": "TiB(210)"}, "interface": "Mg(0001) on TiB(210) (FeB structure)", "metal_structure": "hcp", "model": "A clean film on a clean face, at 0 K. It is strained to a common cell with at least six of its atoms to a layer, and never to a smaller one or a multiple of that, even where the two lattices match, so it usually meets the face at many different sites. The work of adhesion is the work to part them, or twice the metal's surface energy if that is less. The contact angle follows from it by the Young–Dupré equation.", "method": "r²SCAN+rVV10 with PAW at 450 eV, in the DFT code. The learned potential PET-MAD searched for the face's reconstruction and the film's placing, and DFT relaxed the lowest that it found, with the ceramic's lower half held and the film's outer layers rigid. There is no dipole correction. Each material's crystal and surface energy, and an insulator's band edges, were calculated once beforehand, and aren't among this design's timed runs.", "check_against_measurements": {"summary": "The work of adhesion was compared with published wetting, mostly read at second hand (Samsonov 1973, Passerone 2006 and 2007, and others). Nearly all is of liquid drops, whose works were divided by 0.78, the median ratio of the liquids' measured tensions to the calculated surface energies. On 18 pairs, changes were 1.21 J/m² off, against 1.36 for predicting none. All 18 were calculated to wet fully, though 13 were measured at over 90°, perhaps on oxidised faces. Each value is then twice the metal's surface energy, whatever the substrate. With one disputed pair, Cu on TiB₂, the method is no better than predicting no change. The height is unchecked. Those pairs are all on TiB₂, ZrB₂ and HfB₂, so the other borides are unchecked, as are films of Sb, Bi and compounds.", "properties": {"work of adhesion": {"bar": "missed, with an error in a change of 1.21 J/m² where at most 0.45 was allowed, and 55% of signs right where 80% were needed", "least_change_taken_as_resolved": "1.3 J/m²"}}}, "caution": "Some of these results are doubtful; see the notes after them.", "work_of_adhesion_J_per_m2": 1.33, "work_to_part_J_per_m2": 2.08, "work_to_part_before_sides_relax_J_per_m2": 2.58, "work_to_part_by_PET_MAD_J_per_m2": 1.97, "given_back_as_sides_relax_J_per_m2": {"film": 0.46, "ceramic": 0.05}, "contact_angle_degrees": 0, "metal_surface_energy_J_per_m2": 0.66, "ceramic_surface_energy_mean_of_both_faces_J_per_m2": 3.15, "first_layer_above_highest_ceramic_atom_angstrom": 1.91, "first_layer_to_nearest_ceramic_atom": {"Mg–B": {"least_angstrom": 2.32, "mean_angstrom": 2.48, "film_atoms": 9, "film_atoms_near_the_least": 8, "near_means_within_angstrom": 0.35}, "Mg–Ti": {"least_angstrom": 2.81, "mean_angstrom": 2.9, "film_atoms": 9, "film_atoms_near_the_least": 9, "near_means_within_angstrom": 0.35}}, "in_the_top_angstrom_of_a_cell_of_the_bare_face": "4 B and 4 Ti", "area_angstrom2": 78.4, "film_principal_strains": [0.0412, -0.0473], "angle_as_laid_between_film_shortest_in_plane_bond_and_face_shortest_repeat_degrees": 0.0, "k_mesh": [3, 3, 1], "crystals": ["TiB is indexed in Pnma, with a = 6.091 Å, b = 3.044 Å, c = 4.550 Å, as DFT relaxed it. It started from the Crystallography Open Database's entry 9008946, which PET-MAD relaxed first."], "structure_relaxed_by_PET_MAD": {"cell_angstrom": [[0.0, -9.1, 0.0], [8.612, -4.55, 0.0], [0.0, 0.0, 27.923]], "elements": ["B", "B", "B", "B", "Ti", "Ti", "Ti", "Ti", "Ti", "Ti", "Ti", "Ti", "B", "B", "B", "B", "B", "B", "B", "B", "Ti", "Ti", "Ti", "Ti", "Ti", "Ti", "Ti", "Ti", "B", "B", "B", "B", "B", "B", "B", "B", "Ti", "Ti", "Ti", "Ti", "Ti", "Ti", "Ti", "Ti", "B", "B", "B", "B", "B", "B", "B", "B", "Ti", "Ti", "Ti", "Ti", "Ti", "Ti", "Ti", "Ti", "B", "B", "B", "B", "Mg", "Mg", "Mg", "Mg", "Mg", "Mg", "Mg", "Mg", "Mg", "Mg", "Mg", "Mg", "Mg", "Mg", "Mg", "Mg", "Mg", "Mg", "Mg", "Mg", "Mg", "Mg", "Mg", "Mg", "Mg", "Mg", "Mg", "Mg", "Mg", "Mg", "Mg", "Mg", "Mg", "Mg", "Mg", "Mg"], "positions_angstrom": [[6.093, -7.316, 5.5], [6.093, -11.866, 5.5], [1.787, -8.608, 5.5], [1.787, -4.058, 5.5], [4.084, -8.53, 5.612], [4.084, -3.98, 5.612], [8.39, -7.394, 5.612], [8.39, -11.944, 5.612], [6.656, -5.115, 6.034], [6.656, -9.665, 6.034], [2.35, -6.26, 6.034], [2.35, -1.71, 6.034], [4.745, -6.395, 6.2], [4.745, -10.944, 6.2], [0.439, -4.98, 6.2], [0.439, -0.43, 6.2], [3.895, -7.274, 7.527], [3.895, -2.724, 7.527], [8.202, -8.651, 7.527], [8.202, -13.201, 7.527], [1.931, -8.539, 7.739], [1.931, -3.989, 7.739], [6.238, -7.386, 7.739], [6.238, -11.936, 7.739], [4.535, -5.107, 8.168], [4.535, -9.657, 8.168], [0.228, -6.268, 8.168], [0.228, -1.718, 8.168], [6.87, -5.004, 8.35], [6.87, -9.554, 8.35], [2.564, -6.37, 8.35], [2.564, -1.82, 8.35], [1.755, -7.281, 9.705], [1.755, -2.732, 9.69], [6.072, -8.65, 9.704], [6.062, -4.087, 9.706], [8.401, -8.553, 9.908], [8.396, -13.086, 9.892], [4.096, -7.383, 9.884], [4.093, -2.824, 9.9], [2.379, -5.114, 10.311], [2.391, -9.656, 10.291], [6.685, -6.261, 10.307], [6.696, -10.817, 10.355], [4.731, -4.991, 10.51], [4.748, -9.56, 10.526], [0.425, -6.368, 10.548], [0.421, -1.819, 10.495], [3.923, -8.663, 11.851], [3.876, -4.101, 11.867], [8.202, -7.247, 11.864], [8.208, -11.827, 11.904], [6.293, -8.537, 12.04], [6.254, -4.019, 12.065], [1.958, -7.406, 12.034], [1.94, -2.795, 11.99], [0.287, -5.122, 12.507], [0.247, -0.554, 12.365], [4.51, -6.253, 12.372], [4.538, -10.817, 12.466], [6.857, -6.292, 12.56], [6.872, -10.899, 12.671], [2.55, -5.029, 12.578], [2.582, -9.605, 12.518], [4.307, -8.459, 14.256], [2.41, -6.391, 14.718], [6.896, -9.619, 14.771], [5.924, -5.931, 14.767], [2.764, -3.616, 14.593], [8.458, -7.286, 14.33], [5.521, -12.069, 14.937], [1.918, -9.817, 14.744], [8.354, -12.185, 14.396], [7.02, -8.009, 17.249], [4.182, -6.738, 17.231], [1.177, -5.075, 17.108], [7.196, -4.997, 17.209], [4.099, -3.755, 17.382], [1.316, -2.109, 17.298], [7.091, -11.139, 17.355], [4.242, -9.82, 17.032], [1.383, -8.116, 17.235], [5.251, -8.153, 19.86], [2.38, -6.636, 19.86], [8.121, -9.67, 19.86], [5.251, -5.12, 19.86], [2.38, -3.603, 19.86], [8.121, -6.636, 19.86], [5.251, -11.186, 19.86], [2.38, -9.67, 19.86], [8.121, -12.703, 19.86], [7.164, -8.153, 22.423], [4.294, -6.636, 22.423], [1.423, -5.12, 22.423], [7.164, -5.12, 22.423], [4.294, -3.603, 22.423], [1.423, -2.087, 22.423], [7.164, -11.186, 22.423], [4.294, -9.67, 22.423], [1.423, -8.153, 22.423]]}, "structure_relaxed_by_DFT": {"cell_angstrom": [[0.0, -9.1, 0.0], [8.612, -4.55, 0.0], [0.0, 0.0, 27.923]], "elements": ["B", "B", "B", "B", "Ti", "Ti", "Ti", "Ti", "Ti", "Ti", "Ti", "Ti", "B", "B", "B", "B", "B", "B", "B", "B", "Ti", "Ti", "Ti", "Ti", "Ti", "Ti", "Ti", "Ti", "B", "B", "B", "B", "B", "B", "B", "B", "Ti", "Ti", "Ti", "Ti", "Ti", "Ti", "Ti", "Ti", "B", "B", "B", "B", "B", "B", "B", "B", "Ti", "Ti", "Ti", "Ti", "Ti", "Ti", "Ti", "Ti", "B", "B", "B", "B", "Mg", "Mg", "Mg", "Mg", "Mg", "Mg", "Mg", "Mg", "Mg", "Mg", "Mg", "Mg", "Mg", "Mg", "Mg", "Mg", "Mg", "Mg", "Mg", "Mg", "Mg", "Mg", "Mg", "Mg", "Mg", "Mg", "Mg", "Mg", "Mg", "Mg", "Mg", "Mg", "Mg", "Mg", "Mg", "Mg"], "positions_angstrom": [[6.093, -7.316, 5.5], [6.093, -11.866, 5.5], [1.787, -8.608, 5.5], [1.787, -4.058, 5.5], [4.084, -8.53, 5.612], [4.084, -3.98, 5.612], [8.39, -7.394, 5.612], [8.39, -11.944, 5.612], [6.656, -5.115, 6.034], [6.656, -9.665, 6.034], [2.35, -6.26, 6.034], [2.35, -1.71, 6.034], [4.745, -6.395, 6.2], [4.745, -10.944, 6.2], [0.439, -4.98, 6.2], [0.439, -0.43, 6.2], [3.895, -7.274, 7.527], [3.895, -2.724, 7.527], [8.202, -8.651, 7.527], [8.202, -13.201, 7.527], [1.931, -8.539, 7.739], [1.931, -3.989, 7.739], [6.238, -7.386, 7.739], [6.238, -11.936, 7.739], [4.535, -5.107, 8.168], [4.535, -9.657, 8.168], [0.228, -6.268, 8.168], [0.228, -1.718, 8.168], [6.87, -5.004, 8.35], [6.87, -9.554, 8.35], [2.564, -6.37, 8.35], [2.564, -1.82, 8.35], [1.737, -7.273, 9.7], [1.738, -2.728, 9.687], [6.055, -8.652, 9.698], [6.047, -4.09, 9.703], [8.37, -8.547, 9.906], [8.365, -13.084, 9.893], [4.066, -7.384, 9.887], [4.063, -2.831, 9.902], [2.356, -5.108, 10.335], [2.367, -9.65, 10.305], [6.662, -6.267, 10.321], [6.669, -10.818, 10.377], [4.71, -4.986, 10.512], [4.725, -9.556, 10.515], [0.403, -6.373, 10.541], [0.4, -1.82, 10.491], [3.911, -8.662, 11.849], [3.867, -4.092, 11.883], [8.191, -7.25, 11.864], [8.198, -11.833, 11.903], [6.275, -8.538, 12.012], [6.24, -4.009, 12.032], [1.949, -7.416, 12.0], [1.926, -2.8, 11.965], [0.279, -5.113, 12.468], [0.239, -0.557, 12.369], [4.509, -6.254, 12.373], [4.524, -10.817, 12.434], [6.835, -6.296, 12.554], [6.854, -10.913, 12.679], [2.533, -5.032, 12.577], [2.57, -9.603, 12.514], [4.352, -8.47, 14.24], [2.42, -6.394, 14.692], [6.973, -9.608, 14.761], [5.948, -5.879, 14.76], [2.824, -3.617, 14.54], [8.47, -7.268, 14.313], [5.546, -12.003, 14.888], [1.947, -9.818, 14.742], [8.368, -12.178, 14.387], [7.015, -8.014, 17.239], [4.183, -6.734, 17.21], [1.186, -5.08, 17.086], [7.198, -5.016, 17.237], [4.123, -3.761, 17.333], [1.318, -2.115, 17.288], [7.096, -11.159, 17.331], [4.252, -9.826, 17.024], [1.394, -8.124, 17.228], [5.261, -8.158, 19.807], [2.39, -6.641, 19.807], [8.132, -9.674, 19.807], [5.261, -5.124, 19.807], [2.39, -3.608, 19.807], [8.132, -6.641, 19.807], [5.261, -11.191, 19.807], [2.39, -9.674, 19.807], [8.132, -12.708, 19.807], [7.174, -8.158, 22.37], [4.304, -6.641, 22.37], [1.433, -5.124, 22.37], [7.174, -5.124, 22.37], [4.304, -3.608, 22.37], [1.433, -2.091, 22.37], [7.174, -11.191, 22.37], [4.304, -9.674, 22.37], [1.433, -8.158, 22.37]]}, "work_of_adhesion_is_capped": "The calculated work to part is larger than the metal's own work of cohesion, so the work of adhesion is the latter. The work to part is the interface's, and a margin of under about 0.1 J/m² doesn't settle which would break first.", "notes_on_the_results": {"warnings": ["The first layer's atoms have moved sideways against one another by 0.7 Å in rms, so that layer has turned or rearranged under the rest of the film, and the results are for that structure. In PET-MAD this placing takes 1.97 J/m² to part, against a median of 1.95 for all 16."]}, "run_times": ["search of a film's placings with PET-MAD (100 atoms): 89 s on 16 vCPUs (AMD EPYC).", "r²SCAN+rVV10 relaxation of a slab, 5 runs (36 to 100 atoms): 41 to 269 s each on 16 vCPUs (AMD EPYC, Intel Xeon)."]}